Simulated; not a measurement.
{"material": "amorphous SiO₂/largely crystalline HfO₂ with an oxide layer of 75% Ca and 25% La", "family": "dipole layers between amorphous silica and largely crystalline hafnia", "design": {"dopant": "La", "codopant": "Ca", "share": 75}, "added_cations_1e14_per_cm2": {"Ca": 5.44, "La": 1.81}, "method": "Learned potentials made this structure. NEP89 quenched the two films, and PET-MAD relaxed them, and then, with every mass set to 25 u, melted the middle of the stack at 5000 K, held it at 3200 K for 4.5 ps, cooled it to 1400 K in 9 ps and then to 100 K, and relaxed it. r²SCAN at 500 eV (PAW, Γ point, dipole correction) then relaxed it for up to 12 steps, towards 0.12 eV/Å. Atoms tagged 0 stayed where the potentials put them, and those tagged 2 moved as one body. The undoped stacks' and crystalline oxides' values were calculated beforehand in the DFT code, with the same PAW files. A threshold shift is the vacuum step of a blank, which is the same stack with a layer of HfO₂, less this stack's.", "check_against_measurements": "This method missed its check: for six elements, differences between mean shifts were 0.32 V off, where 0.25 was allowed and predicting no change gives 0.44. That supports a large change's direction, and not its size. The other quantities are unchecked. No measured shift was compared for Ca.", "limits": "There is no silicon channel, gate metal or fixed charge, and the layer was put at the interface by hand. The potentials have no explicit long-range electrostatics. PET-MAD's energies favour large dipoles more than r²SCAN's do, so it probably exaggerates differences between layers. The slab's free faces can set its gap. The melt's height is fixed by an assumed volume for each oxide, which the added thickness mostly repeats.", "note": "This is one small glass. Its step scatters from glass to glass by 0.6 to 1.2 V, depending on the layer, so only the mean of many is a prediction. A state's shares are as the DFT code divides it among the atoms, and another division would give other shares.", "zero_of_the_shifts": "The blank only adds HfO₂ to HfO₂, which should shift nothing, yet its vacuum step lies 0.26 ± 0.05 V from that of the stack with no layer, for an unknown cause. So the zero of these shifts is unsure by about that much, and those from the blank were mostly more negative than the measured ones.", "threshold_shift_of_all_cells_V": {"mean": -0.811, "standard_error": 0.077, "cells": 128, "mean_from_the_stack_with_no_layer": -0.547}, "r2SCAN": {"vacuum_step_hafnia_less_silica_eV": -0.024, "slab_gap_eV": 3.032, "highest_filled_state_shares": {"Si": 0.0, "O": 0.95, "Hf": 0.04, "La": 0.01, "Ca": 0.0}, "lowest_empty_state_shares": {"Si": 0.46, "O": 0.51, "Hf": 0.0, "La": 0.0, "Ca": 0.03}, "threshold_shift_V": -1.842, "largest_force_left_eV_per_angstrom": 0.102, "dopants": {"Ca": {"effective_coordination_number": 4.88, "oxygen_bond_angstrom": 2.383, "share_of_its_oxygens_on_Si": 0.77, "share_of_its_oxygens_on_Hf": 0.38}, "La": {"effective_coordination_number": 5.89, "oxygen_bond_angstrom": 2.43, "share_of_its_oxygens_on_Si": 0.38, "share_of_its_oxygens_on_Hf": 0.77}}, "Si_O_Si_bridges": 41, "oxygens_on_one_Si": 14, "O_O_bonds": 0}, "structure_from_the_learned_potentials": {"cell_angstrom": [10.5, 10.5, 29.0], "elements": "Si O O O O Si O Si O O O O O O O O Si O O O O Si Si O Si Si Si Si O O O O O O O O O Si O O O Si Si O O O Si O Si Si Si Si O O Si O O O O O O O Si Si O O Si Si O Si O O O O O O O Hf O O O O O O Hf Hf Hf Hf Hf Hf Hf O O Hf Hf Hf Hf Hf Hf Hf Hf Hf Hf O O O O O Hf O O O Hf O O Hf O O O O O O O O O O O O O Hf O O Hf O O O O O Hf O O O O O O O O La Ca Ca Ca Ca La O O Ca O Ca O O O", "tags": "00000110011001011111111110001000100000011011111001110100100101001111111022111212111212111222212111111221221221112122111222122212221122221112211211111111111111111", "positions_angstrom": [[9.438, 1.567, 7.445], [3.667, 6.087, 7.604], [10.252, 8.343, 5.824], [7.912, 2.169, 7.598], [0.241, 3.894, 8.726], [2.934, 6.886, 13.084], [0.375, 2.032, 13.796], [0.986, 3.529, 7.352], [6.335, 0.138, 7.359], [7.466, 5.43, 10.982], [5.001, 10.209, 10.746], [3.45, 8.221, 9.127], [4.907, 9.695, 5.467], [0.829, 1.45, 11.316], [9.073, 8.654, 8.324], [3.431, 5.765, 11.996], [2.539, 4.664, 11.164], [7.543, 10.457, 9.814], [1.38, 5.553, 10.361], [4.925, 9.687, 15.123], [4.316, 7.662, 13.518], [7.682, 6.518, 9.779], [7.468, 2.015, 12.871], [3.547, 3.907, 10.211], [10.435, 5.082, 9.779], [6.342, 1.71, 7.714], [2.511, 9.424, 8.537], [1.383, 8.343, 6.028], [2.818, 1.232, 13.138], [2.467, 2.821, 7.475], [5.47, 8.047, 7.408], [5.261, 2.635, 6.898], [7.866, 3.571, 12.705], [9.355, 0.16, 6.664], [1.267, 4.969, 6.678], [10.402, 2.577, 6.589], [9.43, 6.233, 9.064], [3.481, 10.419, 5.879], [10.253, 1.352, 8.839], [1.847, 10.28, 9.714], [5.987, 6.424, 9.208], [2.72, 5.62, 6.358], [6.52, 2.817, 15.517], [9.734, 4.409, 11.086], [5.867, 1.858, 9.257], [6.851, 8.086, 14.411], [1.557, 2.105, 12.657], [7.583, 8.795, 6.079], [6.082, 9.27, 6.544], [6.178, 0.653, 10.389], [5.277, 8.149, 14.768], [8.612, 9.255, 9.772], [2.229, 6.995, 5.594], [0.127, 9.859, 14.178], [9.071, 9.065, 6.735], [2.196, 9.582, 5.309], [9.192, 0.81, 15.591], [1.453, 8.596, 7.634], [3.56, 4.339, 5.691], [7.9, 7.965, 10.445], [3.37, 10.364, 7.519], [9.927, 9.816, 10.522], [4.518, 7.212, 8.416], [3.714, 2.834, 6.378], [6.536, 1.823, 14.172], [9.0, 5.941, 13.271], [9.869, 0.797, 14.097], [8.612, 4.901, 12.143], [5.078, 3.528, 15.476], [0.423, 0.531, 10.089], [6.56, 1.74, 11.565], [3.457, 1.497, 5.448], [0.212, 9.956, 21.664], [3.716, 2.182, 21.873], [3.757, 8.791, 18.082], [8.813, 8.734, 20.023], [7.024, 3.594, 18.155], [7.215, 0.709, 23.253], [5.4, 3.576, 20.102], [7.211, 9.955, 21.666], [3.755, 3.678, 18.104], [2.148, 6.147, 14.286], [1.914, 6.149, 19.828], [5.463, 7.116, 23.684], [7.252, 4.954, 19.569], [3.714, 0.708, 23.252], [0.145, 9.624, 16.331], [7.22, 10.041, 19.588], [5.389, 7.497, 18.095], [1.963, 8.547, 22.149], [8.964, 3.3, 22.169], [8.962, 4.674, 23.638], [1.964, 1.859, 23.689], [1.929, 7.621, 18.263], [5.463, 8.546, 22.149], [0.247, 10.4, 19.588], [2.031, 2.323, 18.111], [5.37, 2.421, 18.387], [8.973, 7.519, 18.292], [3.618, 5.023, 19.62], [3.745, 10.197, 19.495], [7.212, 5.966, 23.263], [3.712, 5.966, 23.263], [5.471, 8.784, 20.001], [8.962, 7.115, 23.684], [5.462, 9.92, 23.616], [0.189, 6.4, 17.959], [1.961, 4.674, 23.638], [5.464, 3.298, 22.17], [5.186, 7.067, 16.028], [2.331, 2.695, 16.136], [1.994, 0.9, 19.731], [0.213, 5.965, 23.262], [8.856, 0.722, 19.185], [3.711, 4.706, 21.684], [0.214, 0.709, 23.252], [5.636, 0.84, 19.592], [9.177, 8.244, 16.22], [7.318, 6.373, 17.799], [0.212, 4.707, 21.682], [5.463, 4.674, 23.637], [7.214, 4.708, 21.683], [1.99, 8.876, 19.968], [0.213, 2.184, 21.873], [8.966, 9.919, 23.617], [1.962, 7.115, 23.682], [6.422, 1.617, 16.677], [3.713, 7.43, 21.867], [0.212, 7.429, 21.865], [8.963, 8.545, 22.149], [8.954, 6.092, 19.766], [8.999, 3.608, 19.994], [1.965, 3.298, 22.169], [8.964, 1.858, 23.691], [7.213, 7.429, 21.866], [7.215, 2.184, 21.874], [1.99, 3.578, 19.999], [3.484, 6.268, 17.868], [0.21, 4.934, 19.541], [5.466, 1.858, 23.691], [1.964, 9.921, 23.617], [0.431, 3.665, 17.955], [1.96, 8.012, 12.478], [3.708, 9.954, 21.664], [8.666, 0.938, 12.98], [1.62, 8.378, 16.291], [0.106, 8.915, 18.29], [3.194, 4.802, 15.916], [3.851, 1.194, 15.337], [0.221, 7.503, 13.862], [3.33, 9.779, 12.095], [7.592, 6.174, 15.385], [9.025, 2.49, 17.486], [7.824, 3.735, 15.598], [5.44, 6.081, 19.561], [5.616, 3.94, 10.414], [1.871, 3.656, 12.286], [7.217, 9.963, 15.705], [0.578, 0.82, 17.601], [7.018, 8.981, 17.879], [3.773, 1.09, 17.879]]}, "structure_after_r2SCAN": {"cell_angstrom": [10.5, 10.5, 29.0], "elements": "Si O O O O Si O Si O O O O O O O O Si O O O O Si Si O Si Si Si Si O O O O O O O O O Si O O O Si Si O O O Si O Si Si Si Si O O Si O O O O O O O Si Si O O Si Si O Si O O O O O O O Hf O O O O O O Hf Hf Hf Hf Hf Hf Hf O O Hf Hf Hf Hf Hf Hf Hf Hf Hf Hf O O O O O Hf O O O Hf O O Hf O O O O O O O O O O O O O Hf O O Hf O O O O O Hf O O O O O O O O La Ca Ca Ca Ca La O O Ca O Ca O O O", "tags": "00000110011001011111111110001000100000011011111001110100100101001111111022111212111212111222212111111221221221112122111222122212221122221112211211111111111111111", "positions_angstrom": [[9.438, 1.567, 7.445], [3.667, 6.087, 7.604], [10.252, 8.343, 5.824], [7.912, 2.169, 7.598], [0.241, 3.894, 8.726], [2.9, 7.096, 12.886], [0.289, 2.368, 13.622], [0.986, 3.529, 7.352], [6.335, 0.138, 7.359], [7.518, 5.491, 10.965], [5.043, 10.31, 10.854], [3.45, 8.221, 9.127], [4.907, 9.695, 5.467], [0.84, 1.535, 11.258], [9.073, 8.654, 8.324], [3.402, 5.985, 11.806], [2.59, 4.839, 10.972], [7.56, 10.52, 9.837], [1.424, 5.683, 10.154], [4.676, 9.995, 14.71], [4.326, 7.757, 13.371], [7.716, 6.561, 9.751], [7.461, 2.206, 12.817], [3.643, 4.119, 10.042], [10.462, 5.126, 9.746], [6.342, 1.71, 7.714], [2.511, 9.424, 8.537], [1.383, 8.343, 6.028], [2.765, 1.515, 13.148], [2.467, 2.821, 7.475], [5.47, 8.047, 7.408], [5.261, 2.635, 6.898], [7.929, 3.734, 12.709], [9.355, 0.16, 6.664], [1.267, 4.969, 6.678], [10.402, 2.577, 6.589], [9.43, 6.233, 9.064], [3.481, 10.419, 5.879], [10.253, 1.352, 8.839], [1.839, 10.323, 9.659], [6.034, 6.433, 9.179], [2.72, 5.62, 6.358], [6.365, 3.083, 15.412], [9.832, 4.56, 11.133], [5.85, 1.876, 9.238], [6.742, 8.426, 14.318], [1.527, 2.321, 12.536], [7.583, 8.795, 6.079], [6.082, 9.27, 6.544], [6.203, 0.739, 10.417], [5.162, 8.44, 14.611], [8.621, 9.3, 9.774], [2.229, 6.995, 5.594], [0.13, 10.202, 14.099], [9.071, 9.065, 6.735], [2.196, 9.582, 5.309], [9.104, 1.166, 15.436], [1.453, 8.596, 7.634], [3.56, 4.339, 5.691], [7.91, 8.006, 10.432], [3.37, 10.364, 7.519], [9.942, 9.84, 10.528], [4.518, 7.212, 8.416], [3.714, 2.834, 6.378], [6.525, 2.028, 14.118], [9.002, 6.168, 13.237], [9.834, 1.105, 13.969], [8.673, 5.063, 12.151], [4.863, 3.655, 15.342], [0.443, 0.549, 10.083], [6.564, 1.939, 11.503], [3.457, 1.497, 5.448], [-0.031, 10.424, 21.539], [3.474, 2.65, 21.747], [3.518, 9.224, 17.946], [8.575, 9.191, 19.897], [6.785, 4.041, 18.02], [6.972, 1.178, 23.128], [5.162, 4.021, 19.965], [6.968, 10.423, 21.54], [3.543, 4.097, 17.987], [2.077, 6.37, 14.074], [1.683, 6.603, 19.702], [5.22, 7.584, 23.558], [7.024, 5.402, 19.442], [3.472, 1.176, 23.126], [-0.054, 10.019, 16.243], [6.989, 10.496, 19.466], [5.171, 7.945, 18.001], [1.72, 9.015, 22.023], [8.721, 3.768, 22.043], [8.719, 5.142, 23.512], [1.722, 2.328, 23.563], [1.707, 8.027, 18.149], [5.221, 9.014, 22.023], [0.047, 10.831, 19.475], [1.801, 2.771, 18.014], [5.161, 2.853, 18.274], [8.746, 7.96, 18.208], [3.392, 5.461, 19.499], [3.515, 10.633, 19.376], [6.97, 6.434, 23.138], [3.47, 6.435, 23.137], [5.231, 9.235, 19.863], [8.72, 7.583, 23.558], [5.219, 10.389, 23.49], [-0.062, 6.819, 17.843], [1.718, 5.142, 23.512], [5.222, 3.766, 22.044], [5.003, 7.492, 15.941], [2.117, 3.122, 16.033], [1.778, 1.36, 19.632], [-0.03, 6.434, 23.136], [8.637, 1.152, 19.057], [3.468, 5.174, 21.558], [-0.029, 1.178, 23.126], [5.407, 1.288, 19.485], [8.94, 8.689, 16.128], [7.109, 6.8, 17.696], [-0.031, 5.176, 21.556], [5.22, 5.142, 23.512], [6.971, 5.176, 21.557], [1.76, 9.334, 19.834], [-0.029, 2.653, 21.748], [8.723, 10.387, 23.491], [1.719, 7.584, 23.556], [6.33, 1.94, 16.629], [3.471, 7.898, 21.741], [-0.03, 7.897, 21.74], [8.721, 9.013, 22.023], [8.722, 6.551, 19.681], [8.761, 4.059, 19.838], [1.722, 3.766, 22.043], [8.722, 2.326, 23.565], [6.97, 7.897, 21.74], [6.972, 2.652, 21.749], [1.761, 4.038, 19.869], [3.26, 6.683, 17.738], [-0.029, 5.376, 19.422], [5.223, 2.327, 23.565], [1.722, 10.389, 23.491], [0.201, 4.091, 17.842], [1.996, 8.317, 12.374], [3.466, 10.423, 21.538], [8.635, 1.103, 12.848], [1.365, 8.684, 16.128], [-0.096, 9.328, 18.18], [3.094, 5.156, 15.803], [3.597, 1.526, 15.332], [0.294, 7.848, 13.86], [3.559, 10.016, 12.466], [7.558, 6.556, 15.299], [8.803, 2.898, 17.412], [7.575, 4.118, 15.481], [5.21, 6.531, 19.448], [5.69, 4.028, 10.369], [1.907, 3.817, 12.053], [7.072, 10.329, 15.568], [0.39, 1.232, 17.496], [6.774, 9.422, 17.756], [3.556, 1.513, 17.759]]}, "run_times": ["melt and quench of 2 cells with the learned potential PET-MAD, 64 runs (161 atoms): 1,942 to 5,912 s each on 4 vCPUs (AMD EPYC, Intel Xeon).", "r²SCAN relaxation, 128 runs (161 atoms): 113 to 760 s each on 16 vCPUs (AMD EPYC, Intel Xeon).", "HSE06 single point, 4 runs (161 atoms): 579 to 783 s each on 16 vCPUs (AMD EPYC, Intel Xeon)."]}